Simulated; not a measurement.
{"formula": "Hf6RhAs2", "space_group": "P-62m", "property": "Bader charges", "method": {"name": "r²SCAN, with Bader's analysis of the density", "program": "our DFT code", "known_error": "In our tests on over 100 crystals, our DFT code's and VASP's mean charges of an element differed by 0.01 e in the median, and by about 0.3 e at most, in perchlorates, where our DFT code's match a calculation with all the electrons."}, "notes": ["Sites are numbered by element in the order of the structure's list, and are given only where an element's atoms differ by 0.05 e or more.", "A Bader charge is not an oxidation state: in a salt it's usually smaller, and in an alloy it also counts how the atoms share the space.", "Our own script averages the atoms' charges, and gives any maximum of the density on a bond between two like atoms of a non-metal or metalloid to those atoms.", "Electrons between the atoms, as in an electride, count as an atom's unless the density has a maximum there.", "The values leave out spin–orbit coupling."], "values": {"mean_charges_e": {"Hf": 1.02, "Rh": -2.38, "As": -1.87}, "charges_of_unlike_sites_e": {"Hf1": 0.97, "Hf2": 1.07}, "mean_basin_volumes_Å3": {"Hf": 16.8, "Rh": 23.6, "As": 24.2}}, "structure": {"cell": {"a": 7.517, "c": 3.537}, "sites": [["Hf", "3f", 0.4105, 0, 0], ["Hf", "3g", 0.7439, 0, 0.5], ["Rh", "1a", 0, 0, 0], ["As", "2d", "1/3", "2/3", 0.5]], "relaxed_in": "r²SCAN", "starting_structure": "a calculated one from the Open Quantum Materials Database"}, "ground_state": {"method": "r²SCAN", "program": "our DFT code", "energy_above_hull_meV_per_atom": 32, "magnetic_order": "none"}, "run_times": {"this_property": ["Our DFT code, r²SCAN single point with Bader charges (9 atoms, 686 k-points): 87 s on 4 vCPUs (Intel Xeon)."]}}